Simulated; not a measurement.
{"formula": "Sc2ZrNiAg2Al3", "space_group": "Amm2", "property": "plasma frequency and Fermi velocity", "method": {"name": "r²SCAN", "program": "The DFT code and BoltzTraP2 26.3.1", "known_error": "In our tests on 28 metals, its plasma frequencies missed the measured ones by 13% in the median and were mostly too high, most of all in the magnets Fe and FeSn, at 1.7 and 2.6 times the measured."}, "notes": ["BoltzTraP2 interpolated the bands from 235 irreducible k-points. The sums over the Fermi surface are at 300 K, without spin–orbit coupling. The plasma frequency is Drude's, unscreened. All electrons are taken to have one mean free path λ, which isn't calculated. Correlations that make electrons heavier are left out."], "values": {"plasma_frequency_eV": 3.37, "rms_fermi_velocity_1e5_m_per_s": 3.62, "resistivity_times_mean_free_path_1e-16_ohm_m2": 16.4, "lowest_plasma_frequency_eV": 2.73, "highest_plasma_frequency_eV": 4.16, "resistivity_times_mean_free_path_along_best_axis_1e-16_ohm_m2": 10.0, "resistivity_times_mean_free_path_along_worst_axis_1e-16_ohm_m2": 26.1}, "structure": {"cell": {"a": 3.94, "b": 12.002, "c": 6.765}, "sites": [["Sc", "4d", 0, 0.1959, 0], ["Zr", "2a", 0, 0, 0.4078], ["Ni", "2a", 0, 0, 0.8058], ["Ag", "4e", 0.5, 0.1702, 0.3042], ["Al", "2b", 0.5, 0, 0.0401], ["Al", "4e", 0.5, 0.1135, 0.6878]], "relaxed_in": "r²SCAN", "starting_structure": "a calculated one from the Open Quantum Materials Database"}, "ground_state": {"method": "r²SCAN", "program": "dft", "energy_above_hull_meV_per_atom": 55, "magnetic_order": "none"}, "notes_on_the_results": {"notes": ["The plasma frequency is 4.16 eV along a, 3.04 along c and 2.73 along b, with a root mean square of 3.37. On their own k-mesh, these sums have 0.59 states per eV and atom at the Fermi level.", "The resistivity times λ is 10.0 × 10⁻¹⁶ Ω m² along a, 22.5 along c and 26.1 along b, with a harmonic mean of 16.4."]}, "run_times": {"this_property": ["r²SCAN single point with band energies (9 atoms, 300 k-points, bands at 92 k-points): 30 s on 4 vCPUs (AMD EPYC).", "r²SCAN single point with band energies, 2 runs (9 atoms, 300 k-points): 15 s (bands at 235 k-points) and 21 s (bands at 320 k-points) on 16 vCPUs (AMD EPYC).", "BoltzTraP2, band interpolation and Boltzmann transport, 2 runs (9 atoms, 7 bands): 4 s (92 irreducible k-points) and 4 s (235 irreducible k-points) on 4 vCPUs (AMD EPYC).", "Together these used 12 vCPU-minutes."]}}